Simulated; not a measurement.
{"formula": "FeTe2O5Br", "space_group": "P2_1/c", "property": "a calculation that gave no result", "of": "sound speeds, the Debye temperature, and rough estimates of the thermal conductivity", "method": {"name": "Christoffel's equation for sound, starting from the crystal as relaxed in AM05", "program": "VASP 6.6.1", "in_general": "The elastic constants, from strained cells in the ground state's own method, give the speeds and the Debye temperature. Cahill's model gives the conductivity of a glass, and Slack's formula a rough one for the crystal, with no scattering calculated and the anharmonicity guessed from Poisson's ratio. In our test on 51 measured crystals, with r²SCAN's elastic constants, Slack's was typically off by a factor of 2.6, either way. The ground state's own program gives the stresses. Our own scripts fit the elastic constants to them, and apply the published formulas."}, "notes": ["Its times may leave out other runs that it had begun."], "structure": {"cell": {"a": 13.471, "b": 6.628, "c": 14.385, "beta": 108.19}, "sites": [["Fe", "4e", 0.0621, 0.2081, 0.1467], ["Fe", "4e", 0.1161, 0.0008, 0.4765], ["Te", "4e", 0.1136, 0.6871, 0.2131], ["Te", "4e", 0.1948, 0.5189, 0.5236], ["Te", "4e", 0.2791, 0.2161, 0.3629], ["Te", "4e", 0.3623, 0.0293, 0.6386], ["Br", "4e", 0.3844, 0.6383, 0.7774], ["Br", "4e", 0.434, 0.7212, 0.0419], ["O", "4e", 0.007, 0.2371, 0.2511], ["O", "4e", 0.0376, 0.5136, 0.104], ["O", "4e", 0.0879, 0.7037, 0.4506], ["O", "4e", 0.1003, 0.5727, 0.6368], ["O", "4e", 0.1114, 0.2165, 0.0205], ["O", "4e", 0.1847, 0.0201, 0.3805], ["O", "4e", 0.2078, 0.2215, 0.7281], ["O", "4e", 0.2093, 0.0454, 0.8941], ["O", "4e", 0.2273, 0.5941, 0.0922], ["O", "4e", 0.3337, 0.2341, 0.5446]], "relaxed_in": "AM05", "starting_structure": "a measured one from the Crystallography Open Database"}, "notes_on_the_results": {"notes": ["It was stopped before it finished."]}, "run_times": {"this_calculation": ["The learned potential PET-OMat, finite-difference Hessian to precondition DFT's relaxation, 2 runs (72 atoms): 40 to 41 s each on 4 vCPUs (AMD EPYC).", "VASP, AM05 relaxation, unfinished (72 atoms, 24 k-points, spin-polarised): 20 h on 32 vCPUs (AMD EPYC).", "VASP, AM05 relaxation (72 atoms, 24 k-points, spin-polarised, 3 steps): 17 h on 32 vCPUs (AMD EPYC).", "Together these used 1182 vCPU-hours."]}}